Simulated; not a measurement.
{"formula": "Ba4SrSb3O12", "space_group": "Im-3m", "property": "orbital make-up of the electronic states", "method": {"name": "r²SCAN, with Löwdin's projections of the states", "program": "our DFT code", "known_error": "In our tests on 61 crystals, our DFT code and VASP agreed within 0.05 eV on a centre and 1 point on a share nine times in ten, but another choice of orbitals often changes a share by 10 to 60% of itself, and typically moves a centre by 0.1 eV, or by 0.3 for an early metal's d and 0.7 for a metal's p."}, "notes": ["Our DFT code projects the states on free atoms' orbitals, made orthogonal by Löwdin's method, and our own script averages over energy, so counts and shares are approximate.", "A shell's centre is the mean energy of the middle 80% of its filled states, over all its element's atoms, and its marks are the means around their 10% and 90% points. Its count includes its share of the bonds, so a formally empty shell has one too.", "What a shell has below the lowest energy that is counted, as in the 2s bands of N, O and F, is left out, so its count can be short.", "Energies are from the Fermi level, and states are counted down to −12 eV, or −17 for Ba 5p and Sb 5s. A shell may have gaps between its marks, so its centre is a mean and needn't be a level. Weight in a distant band can pull a mark far out, and the centre too.", "Densities of states are of both spins, and are converged to about 5%, except beside narrow peaks and in dips. Those at the Fermi level are averaged over about 0.1 eV, so beside a steep edge they take in its tail.", "The rest of the states lies in shells that aren't named, such as most elements' outer s, or in no orbital, as between the atoms. Most metals' empty p shells aren't projected on, so their neighbours' counts and shares take in part of that weight.", "The empty d shells of Ba and Sr are projected on for the shares, and not for the counts.", "The d shells of Ba and Sr are wide enough to take in part of the neighbours' states, so their weight at the Fermi level can be too high.", "These states are calculated without spin–orbit coupling, which would split Ba 5p and Sb 5p."], "caution": "The crystal's structure or ground state is in some doubt; see the notes after the results.", "structure": {"cell": {"a": 8.497}, "sites": [["Ba", "8c", 0.25, 0.25, 0.25], ["Sr", "2a", 0, 0, 0], ["Sb", "6b", 0, 0.5, 0.5], ["O", "12d", 0.25, 0, 0.5], ["O", "12e", 0.2731, 0, 0]], "relaxed_in": "r²SCAN", "starting_structure": "a calculated one from the Alexandria database"}, "values": {"filled_shells": {"Ba 5p": {"electrons_per_atom": 5.9, "centre_eV": -14.14, "lower_mark_eV": -14.3, "upper_mark_eV": -13.8}, "Sb 5s": {"electrons_per_atom": 0.9, "centre_eV": -10.03, "lower_mark_eV": -12.0, "upper_mark_eV": -1.9}, "Sb 5p": {"electrons_per_atom": 1.1, "centre_eV": -7.37, "lower_mark_eV": -9.3, "upper_mark_eV": -5.5}, "O 2p": {"electrons_per_atom": 5.1, "centre_eV": -5.08, "lower_mark_eV": -7.8, "upper_mark_eV": -3.9}}, "states_at_the_fermi_level_per_eV_per_atom": 0.11, "mean_states_per_eV_per_atom_in_ranges_from_the_fermi_level": {"−1.5 to 0 eV": 0.033, "−0.3 to 0 eV": 0.083, "0 to 0.3 eV": 0.16, "0 to 1.5 eV": 0.11}, "shares_at_the_fermi_level_percent": {"O 2p": 43, "Sb 5s": 35, "Sb 5p": 6, "Sr 4d": 2, "Ba 5d": 1, "the rest": 14}, "states_at_the_fermi_level_per_eV_per_atom_of_its_element": {"Ba 5d": 0.003, "Sr 4d": 0.052, "Sb 5s": 0.27, "Sb 5p": 0.042, "O 2p": 0.08}}, "ground_state": {"method": "r²SCAN", "program": "our DFT code", "energy_above_hull_meV_per_atom": 66, "magnetic_order": "none"}, "notes_on_the_results": {"notes": ["Within 1.5 eV of the Fermi level the density of states, per eV and atom and averaged over about 0.1 eV, is highest (0.18) at +0.15 eV. It stays above half of that from −0.13 to +0.72 eV. Unaveraged, it is under 0.002, as in a gap or a very light band, from about −3.44 to −1.19 eV.", "The remaining notes are on the crystal's structure and ground state.", "The ground state's Fermi level lies about 1.2 eV above a gap of about 2.2 eV, with 1 electron between them for every 20 atoms.", "By the formula's charges, its Sb has a partly filled s shell, so in the real crystal those ions may split into two valences and open a gap. In our tests BaBiO₃, SrBiO₃ and BiO₂ were metals with one Bi site, but had gaps in lower forms with two."]}, "run_times": {"this_property": ["Our DFT code, r²SCAN single point with density of states, 2 runs (20 atoms, 6×6×6 k-mesh, 11×11×11 k-mesh for the density of states): 14 to 24 s each on 16 vCPUs.", "Of these, the runs added for the analysis of the shells (methods run: r²SCAN) used 6.4 vCPU-minutes.", "Of these, the runs added for the analysis of the Fermi level (methods run: r²SCAN) used 3.7 vCPU-minutes.", "A calculation may also rest on runs that weren't added for it."]}}